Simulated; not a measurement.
{"formula": "NbSe2", "space_group": "R3m", "property": "Raman spectrum", "method": {"name": "harmonic modes at Γ, from force constants by displacements in r²SCAN+rVV10", "program": "The DFT code, with our own scripts for the modes and their symmetries", "known_error": "In our tests on 8 metals, half of 23 measured Raman lines were met within 2.1%, but three were 13 to 15% off."}, "notes": ["The lines' areas aren't calculated.", "Scattering by magnons is left out.", "The k-points can move a metal's low modes far: in our tests a denser mesh raised one by half in one metal, and made a large imaginary one real in another.", "The remaining notes are on the crystal's structure and ground state.", "r²SCAN+rVV10 can give a metal moments that are too large, or that the real one lacks, and can choose the wrong order."], "caution": "Some of these results are doubtful; see the notes after them.", "values": {"lines_allowed_by_symmetry": 4, "strongest_line_cm-1": null, "strongest_line_percent_of_area": null, "strongest_line_efficiency_1e-9_per_cm_per_sr": null, "total_efficiency_1e-9_per_cm_per_sr": null, "lines": [{"frequency_cm-1": 133, "symmetry": "E", "kinetic_energy_and_motion": "Se 100%"}, {"frequency_cm-1": 231, "symmetry": "A1", "kinetic_energy_and_motion": "Se 100%"}, {"frequency_cm-1": 232, "symmetry": "E", "kinetic_energy_and_motion": "Nb 63%, Se 37%; stretches Nb–Se"}, {"frequency_cm-1": 296, "symmetry": "A1", "kinetic_energy_and_motion": "Nb 63%, Se 37%; stretches Nb–Se"}], "optical_modes_by_where_symmetry_allows_them": {"Raman and infrared": "2A1 + 2E"}}, "structure": {"cell": {"a": 3.473, "c": 19.378}, "sites": [["Nb", "3a", 0, 0, 0], ["Se", "3a", 0, 0, 0.2474], ["Se", "3a", 0, 0, 0.4196]], "relaxed_in": "r²SCAN+rVV10", "starting_structure": "a measured one from the Crystallography Open Database"}, "ground_state": {"method": "r²SCAN+rVV10", "program": "dft", "energy_above_hull_meV_per_atom": 0, "magnetic_order": "ferromagnetic", "kind_of_order_is_decided_in_this_method": false}, "notes_on_the_results": {"notes": ["In r²SCAN+rVV10 the crystal has no gap, so any laser would be in resonance.", "A separate calculation of its harmonic spectrum, by frozen waves, found no imaginary mode at its own wavevectors.", "The remaining notes are on the crystal's structure and ground state.", "The magnetic order is undecided, since the lowest states are too close to rank with confidence.", "The gap depends on the order: in r²SCAN+rVV10 and on the same k-points, another state, with opposed spins and no net moment, has a gap of 0.26 eV."]}, "run_times": {"this_property": ["r²SCAN+rVV10 finite-difference Γ-point phonons with their ground state (3 atoms, 3,200 k-points, spin-polarised): 3.2 min on 16 vCPUs (AMD EPYC)."]}}